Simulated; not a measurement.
{"formula": "SrCu2O2", "space_group": "I4_1/amd", "property": "orbital make-up of the electronic states", "method": {"name": "r²SCAN, with Löwdin's projections of the states", "program": "our DFT code", "known_error": "In our tests on 61 crystals, our DFT code and VASP agreed within 0.05 eV on a centre and 1 point on a share nine times in ten, but another choice of orbitals often changes a share by 10 to 60% of itself, and typically moves a centre by 0.1 eV, or by 0.3 for an early metal's d and 0.7 for a metal's p."}, "notes": ["Our DFT code projects the states on free atoms' orbitals, made orthogonal by Löwdin's method, and our own script averages over energy, so counts and shares are approximate.", "A shell's centre is the mean energy of the middle 80% of its filled states, over all its element's atoms, and its marks are the means around their 10% and 90% points. Its count includes its share of the bonds, so a formally empty shell has one too.", "What a shell has below the lowest energy that is counted, as in the 2s bands of N, O and F, is left out, so its count can be short.", "Energies are from the valence-band top, and states are counted down to −12 eV. A shell may have gaps between its marks, so its centre is a mean and needn't be a level. Weight in a distant band can pull a mark far out, and the centre too.", "The shares of the highest filled and the lowest empty state are means over any states that are degenerate with them. Those within 0.3 eV can differ, since a flatter band nearby can outweigh that state.", "The empty d shell of Sr is projected on for the shares, and not for the counts.", "The d shell of Sr is wide enough to take in part of the neighbours' states, so its weight in the filled states can be too high.", "The remaining notes are on the crystal's structure and ground state.", "r²SCAN binds monovalent Cu in oxides too weakly against divalent Cu and the metal, by about 0.1 eV for each Cu atom in our test against measurement. So it makes Cu₂O unstable against CuO and Cu, though the real one is stable.", "r²SCAN puts Cu's and Ag's filled d levels too high, so such a compound's gap is typically 0.8 to 1.5 eV too narrow, and can close."], "caution": "Some of these results are doubtful; see the notes after them.", "structure": {"origin_choice": 2, "cell": {"a": 5.458, "c": 9.796}, "sites": [["Sr", "4a", 0, 0.75, 0.125], ["Cu", "8d", 0, 0, 0.5], ["O", "8e", 0, 0.25, 0.1251]], "relaxed_in": "r²SCAN", "starting_structure": "a calculated one from the Materials Project"}, "values": {"filled_shells": {"Cu 3d": {"electrons_per_atom": 9.6, "centre_eV": -1.78, "lower_mark_eV": -4.0, "upper_mark_eV": -0.6}, "O 2p": {"electrons_per_atom": 5.3, "centre_eV": -4.12, "lower_mark_eV": -5.7, "upper_mark_eV": -1.0}}, "shares_within_0.3_eV_of_the_valence_band_top_percent": {"Cu 3d": 67, "O 2p": 17, "Sr 4d": 3, "the rest": 13}, "shares_within_0.3_eV_of_the_conduction_band_bottom_percent": {"Cu 3d": 24, "Sr 4d": 14, "O 2p": 11, "the rest": 50}, "shares_of_the_highest_filled_state_percent": {"Cu 3d": 67, "O 2p": 22, "Sr 4d": 1, "the rest": 10}, "shares_of_the_lowest_empty_state_percent": {"Sr 4d": 9, "O 2p": 7, "the rest": 84}}, "ground_state": {"method": "r²SCAN", "program": "our DFT code", "energy_above_hull_meV_per_atom": 29, "magnetic_order": "none"}, "notes_on_the_results": {"notes": ["The rest of the states lies in shells that aren't named, such as most elements' outer s, or in no orbital, as between the atoms. At the conduction-band bottom it is so large that the named shells are a poor description. Most metals' empty p shells aren't projected on, so their neighbours' counts and shares take in part of that weight."]}, "run_times": {"this_property": ["Our DFT code, r²SCAN single point with density of states, 2 runs (10 atoms, 6×6×6 k-mesh, 12×12×12 k-mesh for the density of states): 7 s each on 16 vCPUs (AMD EPYC).", "Of these, the runs added for the analysis of the shells used 1.9 vCPU-minutes.", "Of these, the runs added for the analysis of the band edges used 1.9 vCPU-minutes."]}}